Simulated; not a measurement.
{"formula": "CsKPoO3", "space_group": "P-3m1", "property": "electric field gradients and quadrupole couplings", "method": {"name": "r²SCAN", "program": "dft", "known_error": "In our tests on 74 crystals, 83 quadrupole couplings of various elements lay typically 10% from the measured ones, and within 25% four times in five, though small ones can be far off."}, "notes": ["The gradients are for atoms at rest. Vzz is the tensor's principal value of largest size. A coupling is the size of eQVzz/h, for the isotope's tabulated quadrupole moment Q (Stone, IAEA, INDC(NDS)-0833, 2021). A site's number counts its element's sites in the structure's order.", "Spin–orbit coupling is left out, which can move the gradients at and beside Po. In our tests it moved some heavy elements' by next to nothing, and Bi's in Bi₂Se₃ by over half.", "We haven't compared a gradient at Po with measurement, so the known error doesn't cover it.", "The remaining notes are on the crystal's structure and ground state.", "Rough estimates, from structures that learned potentials relaxed, put some other structures of this formula higher, and DFT didn't calculate them.", "Nearly all the compounds of Po from which the hull is built are copies of like elements' compounds, so a missing competing phase is likelier than usual."], "caution": "The crystal's structure or ground state is in some doubt; see the notes after the results.", "values": {"sites": {"Cs": {"Vzz_1e21_V_per_m2": 2.6, "asymmetry": 0.0, "isotope": "133Cs", "quadrupole_coupling_size_MHz": 0.216, "highest_NQR_line_MHz": 0.046}, "K1": {"Vzz_1e21_V_per_m2": -2.09, "asymmetry": 0.0, "Vzz_axis": "along c", "isotope": "39K", "quadrupole_coupling_size_MHz": 3.04, "highest_NQR_line_MHz": 1.52}, "K2": {"Vzz_1e21_V_per_m2": -2.76, "asymmetry": 0.0, "Vzz_axis": "along c", "isotope": "39K", "quadrupole_coupling_size_MHz": 4.03, "highest_NQR_line_MHz": 2.01}, "Po": {"Vzz_1e21_V_per_m2": -63.4, "asymmetry": 0.0}, "O": {"Vzz_1e21_V_per_m2": 11.2, "asymmetry": 0.1, "isotope": "17O", "quadrupole_coupling_size_MHz": 6.93, "highest_NQR_line_MHz": 2.08}}}, "structure": {"cell": {"a": 6.546, "c": 7.533}, "sites": [["Cs", "2d", "1/3", "2/3", 0.1246], ["K", "1a", 0, 0, 0], ["K", "1b", 0, 0, 0.5], ["Po", "2d", "1/3", "2/3", 0.6367], ["O", "6i", 0.1801, 0.8199, 0.7595]], "relaxed_in": "r²SCAN", "starting_structure": "a guess, made by putting other elements into another crystal's structure, with its cell estimated from like compounds, by learned potentials and a fit to DFT's volumes"}, "ground_state": {"method": "r²SCAN", "program": "dft", "energy_above_hull_meV_per_atom": 23, "magnetic_order": "none"}, "notes_on_the_results": {"notes": ["The remaining notes are on the crystal's structure and ground state.", "Spin–orbit coupling narrows the gap in r²SCAN little, if at all. In our tests on such compounds of Pb, Bi or Po, that gap was typically 20 to 30% narrower than HSE06's, which may itself be too wide."]}, "run_times": {"this_property": ["r²SCAN single point with electric field gradients (12 atoms, 144 k-points): 16 s on 4 vCPUs (Intel Xeon)."]}}